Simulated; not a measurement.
{"formula": "C7H9BrCuN", "space_group": "C2/c", "property": "orbital make-up of the electronic states", "method": {"name": "r²SCAN+rVV10, with Löwdin's projections of the states", "program": "our DFT code", "known_error": "In our tests on 61 crystals, our DFT code and VASP agreed within 0.05 eV on a centre and 1 point on a share nine times in ten, but another choice of orbitals often changes a share by 10 to 60% of itself, and typically moves a centre by 0.1 eV, or by 0.3 for an early metal's d and 0.7 for a metal's p."}, "notes": ["Our DFT code projects the states on free atoms' orbitals, made orthogonal by Löwdin's method, and our own script averages over energy, so counts and shares are approximate.", "A shell's centre is the mean energy of the middle 80% of its filled states, over all its element's atoms, and its marks are the means around their 10% and 90% points. Its count includes its share of the bonds, so a formally empty shell has one too.", "What a shell has below the lowest energy that is counted, as in the 2s bands of N, O and F, is left out, so its count can be short.", "Energies are from the valence-band top, and states are counted down to −12 eV. A shell may have gaps between its marks, so its centre is a mean and needn't be a level. Weight in a distant band can pull a mark far out, and the centre too.", "The shares of the highest filled and the lowest empty state are means over any states that are degenerate with them. Those within 0.3 eV can differ, since a flatter band nearby can outweigh that state.", "The rest of the states lies in shells that aren't named, such as most elements' outer s, or in no orbital, as between the atoms. Most metals' empty p shells aren't projected on, so their neighbours' counts and shares take in part of that weight.", "These states are calculated without spin–orbit coupling, which would split Br 4p.", "The remaining notes are on the crystal's structure and ground state.", "r²SCAN binds monovalent Cu in halides too weakly against divalent Cu and the metal, by 0.3 to 0.5 eV for each Cu atom in our tests against measurement. So it makes the real CuCl, CuBr and CuI unstable, and halides with less Cu too stable.", "r²SCAN+rVV10 puts Cu's and Ag's filled d levels too high, so such a compound's gap is typically 0.6 to 1.1 eV too narrow, and can close."], "values": {"filled_shells": {"N 2p": {"electrons_per_atom": 3.4, "centre_eV": -6.03, "lower_mark_eV": -9.9, "upper_mark_eV": -3.0}, "H 1s": {"electrons_per_atom": 0.6, "centre_eV": -6.63, "lower_mark_eV": -9.8, "upper_mark_eV": -4.4}, "Cu 3d": {"electrons_per_atom": 9.8, "centre_eV": -1.05, "lower_mark_eV": -3.0, "upper_mark_eV": -0.2}, "C 2p": {"electrons_per_atom": 2.7, "centre_eV": -6.23, "lower_mark_eV": -9.5, "upper_mark_eV": -3.0}, "Br 4p": {"electrons_per_atom": 5.6, "centre_eV": -3.69, "lower_mark_eV": -5.1, "upper_mark_eV": -1.1}}, "shares_within_0.3_eV_of_the_valence_band_top_percent": {"Cu 3d": 74, "Br 4p": 16, "N 2p": 5, "C 2p": 1, "the rest": 4}, "shares_within_0.3_eV_of_the_conduction_band_bottom_percent": {"C 2p": 62, "N 2p": 23, "H 1s": 4, "Cu 3d": 3, "the rest": 7}, "shares_of_the_highest_filled_state_percent": {"Cu 3d": 73, "Br 4p": 25, "the rest": 1}, "shares_of_the_lowest_empty_state_percent": {"C 2p": 61, "N 2p": 22, "H 1s": 5, "Cu 3d": 3, "the rest": 10}}, "structure": {"cell": {"a": 13.174, "b": 14.903, "c": 7.913, "beta": 100.19}, "sites": [["N", "8f", 0.0973, 0.1874, 0.0525], ["H", "8f", 0.1116, 0.407, 0.3422], ["H", "8f", 0.0768, 0.3143, 0.5635], ["H", "8f", 0.0951, 0.2472, 0.287], ["H", "8f", 0.105, 0.1388, 0.8108], ["H", "8f", 0.0857, 0.4788, 0.1612], ["H", "8f", 0.2098, 0.3364, 0.6281], ["H", "8f", 0.163, 0.4201, 0.8887], ["H", "8f", 0.2138, 0.4495, 0.2478], ["H", "8f", 0.165, 0.2242, 0.5891], ["Cu", "8f", 0.0532, 0.0698, 0.1275], ["C", "8f", 0.1058, 0.2595, 0.1562], ["C", "8f", 0.1116, 0.1986, 0.8904], ["C", "8f", 0.1272, 0.345, 0.1024], ["C", "8f", 0.1348, 0.2811, 0.8244], ["C", "8f", 0.1347, 0.424, 0.2205], ["C", "8f", 0.1428, 0.3548, 0.9337], ["C", "8f", 0.1482, 0.2892, 0.6414], ["Br", "8f", 0.1326, 0.0396, 0.4344]], "relaxed_in": "r²SCAN+rVV10", "starting_structure": "a measured one from the Crystallography Open Database"}, "ground_state": {"method": "r²SCAN+rVV10", "program": "our DFT code", "energy_above_hull_meV_per_atom": 156, "magnetic_order": "none"}, "notes_on_the_results": {"notes": ["The remaining notes are on the crystal's structure and ground state.", "Its volume ends 9% smaller than in the measured structure from which it began. The calculation leaves out thermal and zero-point expansion."]}, "run_times": {"this_property": ["Our DFT code, r²SCAN+rVV10 single point with density of states (76 atoms, 36 k-points, 252-point k-mesh for the density of states): 2.3 min on 16 vCPUs (AMD EPYC)."]}}